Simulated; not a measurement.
{"formula": "Cu3NbS4", "space_group": "P-43m", "property": "point defect", "of": {"defect": "Tm on Cu's site"}, "method": {"name": "HSE06 supercell at one k-point, with the atoms held where r²SCAN left them after a search in PBEsol, and corrected for its size, with the 4f electrons of Tm held in the core, as many as Tm³⁺ has", "program": "VASP 6.6.1, with our DFT code for the band gap and the permittivities, and pydefect 0.10.1 for the correction", "known_error": "This sort of defect wasn't checked systematically, but donors' levels deeper than 0.1 eV were 0.3 eV from measured ones on average, and anion vacancies' 0.5 eV; any level at which the 4f shell of Tm gains or loses an electron is missing, and so is any charge that needs one."}, "notes": ["The 4f electrons of Tm are held in the core, so any band edge, level or trapping that they would bring is left out.", "The remaining notes are on the crystal's structure and ground state.", "r²SCAN puts Cu's and Ag's filled d levels too high, so such a compound's gap is typically 0.6 to 1.1 eV too narrow, and can close."], "caution": "Some of these results are doubtful; see the notes after them.", "structure": {"cell": {"a": 5.485}, "sites": [["Cu", "3c", 0, 0.5, 0.5], ["Nb", "1b", 0.5, 0.5, 0.5], ["S", "4e", 0.2568, 0.2568, 0.2568]], "relaxed_in": "r²SCAN", "starting_structure": "a measured one from the Crystallography Open Database"}, "values": {"host_band_gap_eV": 2.63, "stable_charges": [2, 1, 0, -1], "transition_levels": [{"charges": "+2/+1", "above_valence_band_eV": 1.02, "below_conduction_band_eV": 1.61}, {"charges": "+1/0", "above_valence_band_eV": 1.88, "below_conduction_band_eV": 0.75}, {"charges": "0/-1", "above_valence_band_eV": 2.25, "below_conduction_band_eV": 0.38}]}, "ground_state": {"method": "r²SCAN", "program": "our DFT code", "energy_above_hull_meV_per_atom": 0, "magnetic_order": "none"}, "notes_on_the_results": {"notes": ["Charges from +2 to −2 were calculated, in a supercell of 48 atoms whose images lie 9.5 Å apart. There, at one mean-value k-point, away from Γ, VASP relaxed 15 defect structures with PBEsol, and then, with r²SCAN, the best at each charge that the defect held. A relaxation stops, often at its first step in the second functional, once it is predicted to gain under 4 meV more in the first or 8 meV in the second, and that gain is counted. One that runs out of steps may have up to 50 meV left. The size correction (after Kumagai and Oba) uses a static permittivity of 6.4.", "VASP then ran HSE06 on five of the defect's structures and on the perfect cell, with the atoms held. Those are the states that were stable in r²SCAN or might become so, and the hybrid hasn't tested any other charge. The valence-band top is the perfect cell's highest level, moved by r²SCAN's step from its k-point to the true top, and the gap of 2.6 eV is HSE06's by our DFT code.", "As the Fermi level rises through the gap, the defect's charge goes from +2 to +1, then 0, then −1. (+2/+1) lies 1.02 eV above the valence-band top and 1.61 eV below the conduction-band bottom. (+1/0) lies 1.88 eV above the valence-band top and 0.75 eV below the conduction-band bottom. (0/−1) lies 2.25 eV above the valence-band top and 0.38 eV below the conduction-band bottom.", "Counting from the valence-band top, the study from r²SCAN's energies, in the same gap, has (+2/+1) at 1.15 eV; (+1/0) at 1.81 eV; (0/−1) at 2.41 eV.", "At a charge of +2, it has 5 S at 2.52 to 2.87 Å and 2 Cu at 3.00 Å, where Cu had 4 S at 2.35 Å and 2 Nb at 2.74 Å (of which 2 Nb are now 3.10 to 3.97 Å away and 1 S is now 4.41 Å away), and lies 2.2 Å off the site. At a charge of +1, with one unpaired electron and 79% of the atoms' spin on one Nb and one Tm, it has 5 S at 2.55 to 2.80 Å, 1 Nb at 2.97 Å and 2 Cu at 3.03 Å, where Cu had 4 S at 2.35 Å and 2 Nb at 2.74 Å (of which 1 Nb is now 3.86 Å away and 1 S is now 4.24 Å away), and lies 2.0 Å off the site. At a charge of 0, it has 4 S at 2.61 Å and 2 Nb at 2.89 Å, where Cu had 4 S at 2.35 Å and 2 Nb at 2.74 Å. At a charge of −1, with one unpaired electron and 76% of the atoms' spin on two Nb, it has 4 S at 2.59 Å and 2 Nb at 2.92 Å, where Cu had 4 S at 2.35 Å and 2 Nb at 2.74 Å.", "At a charge of +2 and +1 it has moved so far that it is really an interstitial beside a vacancy. Only the nearest neighbours are listed, so longer bonds may be left out.", "HSE06 often makes so wide a gap too narrow, by a few tenths of an eV or, in the widest, by over 2 eV, so levels may lie further from one edge or both than is given, and one just inside the true gap may be missed."]}, "run_times": {"this_property": ["Our DFT code, r²SCAN single point (8 atoms, 54 k-points): 7 s on 4 vCPUs (AMD EPYC).", "Our DFT code, HSE06 single point with band energies (8 atoms, 54 k-points, bands at 5 k-points): 41 s on 16 vCPUs (AMD EPYC).", "Our DFT code, r²SCAN single point with band energies (8 atoms, 108 k-points, bands at 4 k-points): 8 s on 4 vCPUs (AMD EPYC).", "Our DFT code, r²SCAN DFPT Γ-point phonons, permittivity and Born charges with their ground state (8 atoms, 5×5×5 k-mesh, further k-points of its own for the field's response): 19 s on 16 vCPUs (AMD EPYC).", "pydefect, finite-size charge corrections, 18 runs: 2 to 4 s each on 4 vCPUs, summing to 54 s.", "Its runs, timed or not, include those on the perfect crystal, and the semilocal search for the defect's structures."]}}